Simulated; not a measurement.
{"material": "amorphous SiO₂/largely crystalline HfO₂ with an oxide layer of 75% Ti and 25% Dy", "family": "dipole layers between amorphous silica and largely crystalline hafnia", "design": {"dopant": "Dy", "codopant": "Ti", "share": 75}, "added_cations_1e14_per_cm2": {"Dy": 1.81, "Ti": 5.44}, "method": "Learned potentials made this structure. NEP89 quenched the two films, and PET-MAD relaxed them, and then, with every mass set to 25 u, melted the middle of the stack at 5000 K, held it at 3200 K for 4.5 ps, cooled it to 1400 K in 9 ps and then to 100 K, and relaxed it. r²SCAN in our DFT code at 500 eV (PAW, Γ point, dipole correction) then relaxed it for up to 12 steps, towards 0.12 eV/Å. Atoms tagged 0 stayed where the potentials put them, and those tagged 2 moved as one body. The undoped stacks' and crystalline oxides' values were calculated beforehand in our DFT code, with the same PAW files. A threshold shift is the vacuum step of a blank, which is the same stack with a layer of HfO₂, less this stack's. The learned potential is poor for open 4f shells, so it melted Y in place of Dy, and only the DFT relaxation tells the two apart. There Dy is trivalent, with its 4f electrons held in the core, so their levels are left out of the gap.", "check_against_measurements": "This method missed its check: for six elements, differences between mean shifts were 0.32 V off, where 0.25 was allowed and predicting no change gives 0.44. That supports a large change's direction, and not its size. The other quantities are unchecked. Measured with Dy alone, in other stacks: about −0.25 V from a 1 nm cap, of which an unknown share reached the interface (Van Elshocht et al., Journal of Vacuum Science and Technology B 27, 209, 2009). Measured with Ti alone, in other stacks: about +0.25 V for 1 nm of its oxide (Maeng et al., Applied Physics Letters 96, 082905, 2010).", "limits": "There is no silicon channel, gate metal or fixed charge, and the layer was put at the interface by hand. The potentials have no explicit long-range electrostatics. PET-MAD's energies favour large dipoles more than r²SCAN's do, so it probably exaggerates differences between layers. The slab's free faces can set its gap. The melt's height is fixed by an assumed volume for each oxide, which the added thickness mostly repeats.", "note": "This is one small glass. Its step scatters from glass to glass by 0.6 to 1.2 V, depending on the layer, so only the mean of many is a prediction. A state's shares are as our DFT code divides it among the atoms, and another division would give other shares.", "caution": "Some of these results are doubtful; see the notes after them.", "zero_of_the_shifts": "The blank only adds HfO₂ to HfO₂, which should shift nothing, yet its vacuum step lies 0.26 ± 0.05 V from that of the stack with no layer, for an unknown cause. So the zero of these shifts is unsure by about that much, and those from the blank were mostly more negative than the measured ones. This layer's mean shift is negative from the blank and positive from the stack with no layer, so the calculation doesn't show which way it moves a threshold.", "threshold_shift_of_all_cells_V": {"mean": -0.011, "standard_error": 0.064, "cells": 127, "mean_from_the_stack_with_no_layer": 0.257}, "r2SCAN": {"vacuum_step_hafnia_less_silica_eV": -1.57, "slab_gap_eV": 2.753, "highest_filled_state_shares": {"O": 0.95, "Si": 0.03, "Hf": 0.02, "Ti": 0.0, "Dy": 0.0}, "lowest_empty_state_shares": {"O": 0.23, "Si": 0.0, "Hf": 0.04, "Ti": 0.72, "Dy": 0.0}, "threshold_shift_V": -0.107, "largest_force_left_eV_per_angstrom": 0.118, "dopants": {"Dy": {"effective_coordination_number": 5.26, "oxygen_bond_angstrom": 2.229, "share_of_its_oxygens_on_Si": 0.36, "share_of_its_oxygens_on_Hf": 0.55}, "Ti": {"effective_coordination_number": 4.54, "oxygen_bond_angstrom": 1.901, "share_of_its_oxygens_on_Si": 0.25, "share_of_its_oxygens_on_Hf": 0.62}}, "Si_O_Si_bridges": 42, "oxygens_on_one_Si": 12, "O_O_bonds": 0}, "structure_from_the_learned_potentials": {"cell_angstrom": [10.5, 10.5, 29.0], "elements": "O O O O Si O O Si Si Si O O Si O O O O Si Si O O O O O Si Si O Si O O O O O Si Si Si O Si Si Si Si O O O O O O Si O O O O O O O O O O Si Si Si O O Si O O Si O O O Si O O O Hf O O Hf O O O Hf O O Hf O Hf Hf O O O O Hf Hf Hf O O O Hf Hf O O O O O O O Hf Hf Hf Hf O O Hf Hf O O O O Hf O O Hf Hf O Hf O Hf O O O Hf O O O O O O Hf O O O O O O Ti O Ti Dy O O O Dy Ti Ti O O Ti O O O O O O O Ti O", "tags": "01001011111001110110111010011010100000000111001001101010000100000110111021211212122221222112111221122222221111111222111112112112121212122222121111111111111111111111111", "positions_angstrom": [[6.782, 2.084, 7.448], [1.228, 6.557, 10.21], [2.41, 1.189, 8.245], [6.141, 0.869, 5.208], [3.078, 10.296, 15.003], [6.708, 7.78, 6.476], [6.838, 6.58, 10.265], [9.457, 9.664, 11.345], [0.15, 5.392, 9.715], [9.602, 6.373, 13.602], [2.666, 3.642, 12.038], [4.824, 8.987, 5.329], [7.979, 6.825, 6.894], [9.014, 9.57, 16.184], [4.455, 6.232, 9.789], [4.117, 0.477, 13.96], [10.348, 5.186, 8.13], [2.48, 0.526, 9.734], [8.262, 7.177, 9.816], [9.706, 1.882, 7.85], [1.606, 1.531, 10.69], [0.393, 8.886, 11.435], [9.19, 5.914, 10.158], [5.014, 4.557, 7.645], [5.285, 1.003, 11.119], [10.426, 5.354, 6.514], [1.465, 5.712, 6.062], [1.271, 2.947, 11.45], [2.08, 9.488, 9.331], [2.702, 5.34, 8.34], [6.808, 0.953, 15.091], [10.083, 3.88, 5.958], [10.302, 7.567, 14.422], [9.359, 0.531, 8.685], [7.016, 2.098, 5.835], [4.957, 0.007, 5.936], [5.346, 5.989, 5.386], [6.513, 0.741, 8.305], [1.21, 9.049, 7.968], [5.143, 7.518, 5.996], [9.977, 2.309, 6.304], [8.474, 8.539, 10.683], [1.552, 9.897, 14.643], [0.573, 3.973, 10.401], [9.336, 6.486, 6.019], [7.905, 10.429, 8.323], [3.887, 0.419, 10.563], [2.366, 6.455, 7.213], [0.948, 1.643, 5.969], [5.163, 7.709, 11.966], [6.184, 1.198, 9.811], [7.331, 5.355, 7.084], [4.201, 6.785, 18.092], [8.602, 1.874, 5.495], [4.113, 3.609, 9.911], [1.222, 7.476, 7.758], [6.362, 3.542, 5.435], [3.753, 7.246, 6.859], [2.174, 0.802, 6.649], [5.436, 6.459, 11.057], [5.979, 4.816, 6.365], [10.334, 9.829, 8.244], [5.356, 10.391, 7.534], [4.13, 4.898, 8.961], [1.809, 9.721, 6.621], [7.979, 6.419, 13.584], [4.187, 3.793, 11.528], [3.577, 0.885, 5.828], [9.462, 0.486, 10.337], [5.107, 5.058, 11.933], [0.999, 7.37, 11.606], [8.545, 7.534, 8.214], [7.615, 5.525, 21.965], [9.41, 6.654, 20.176], [2.364, 6.644, 22.262], [6.333, 6.44, 15.921], [0.832, 1.69, 18.11], [9.366, 1.392, 22.263], [1.443, 3.085, 15.32], [7.613, 8.051, 21.773], [2.09, 6.572, 16.029], [4.114, 4.06, 23.362], [4.105, 2.804, 21.779], [5.864, 8.017, 23.725], [2.363, 1.395, 22.263], [5.853, 1.738, 20.182], [5.866, 6.643, 22.257], [4.113, 9.31, 23.36], [2.366, 5.21, 23.792], [5.647, 4.106, 19.28], [9.253, 1.611, 15.11], [0.611, 8.05, 21.776], [7.603, 2.656, 19.664], [0.829, 3.077, 19.537], [7.629, 5.086, 15.05], [5.867, 5.209, 23.786], [0.612, 2.801, 21.781], [8.971, 3.857, 16.299], [3.203, 2.862, 16.23], [5.865, 1.393, 22.262], [9.365, 2.765, 23.734], [2.361, 8.017, 23.731], [5.864, 10.457, 23.788], [2.365, 10.459, 23.79], [4.113, 0.278, 21.97], [7.613, 2.801, 21.778], [5.854, 7.098, 20.18], [1.761, 7.878, 14.601], [7.714, 7.599, 19.571], [2.307, 5.878, 17.817], [2.614, 0.506, 18.456], [7.072, 8.413, 17.813], [8.814, 6.473, 16.266], [0.614, 9.306, 23.361], [7.615, 9.305, 23.359], [9.365, 10.456, 23.79], [3.832, 2.21, 18.124], [7.165, 8.912, 14.676], [3.714, 8.767, 15.082], [9.52, 5.274, 17.842], [7.562, 5.841, 18.47], [7.615, 0.276, 21.972], [5.665, 5.395, 17.633], [4.127, 7.982, 19.676], [9.363, 8.014, 23.728], [0.408, 8.052, 19.647], [6.492, 3.83, 16.572], [7.616, 4.059, 23.358], [3.761, 4.595, 17.002], [9.363, 5.208, 23.788], [9.325, 3.896, 19.345], [0.615, 4.058, 23.365], [2.377, 1.572, 20.178], [5.863, 2.768, 23.73], [2.317, 7.087, 19.96], [0.615, 0.274, 21.97], [0.616, 5.523, 21.972], [2.363, 2.768, 23.735], [9.366, 6.642, 22.259], [4.106, 8.053, 21.776], [9.211, 1.465, 20.104], [4.113, 5.527, 21.971], [0.914, 4.363, 17.893], [2.675, 4.13, 19.714], [9.748, 4.829, 14.198], [7.699, 7.958, 16.217], [1.146, 9.596, 18.605], [4.206, 3.054, 19.76], [9.635, 0.259, 18.13], [10.389, 6.358, 12.227], [2.192, 7.445, 12.697], [6.064, 0.327, 12.352], [5.326, 9.044, 13.526], [8.452, 10.346, 14.619], [10.384, 3.071, 14.497], [3.021, 0.702, 16.364], [0.35, 2.686, 12.768], [5.718, 1.947, 13.877], [4.038, 9.758, 18.999], [7.832, 1.699, 17.801], [9.151, 9.078, 19.419], [9.011, 10.107, 12.864], [5.053, 2.455, 11.96], [0.392, 6.818, 18.086], [4.504, 2.878, 14.78], [7.66, 2.427, 16.141], [7.058, 3.283, 14.137]]}, "structure_after_r2SCAN": {"cell_angstrom": [10.5, 10.5, 29.0], "elements": "O O O O Si O O Si Si Si O O Si O O O O Si Si O O O O O Si Si O Si O O O O O Si Si Si O Si Si Si Si O O O O O O Si O O O O O O O O O O Si Si Si O O Si O O Si O O O Si O O O Hf O O Hf O O O Hf O O Hf O Hf Hf O O O O Hf Hf Hf O O O Hf Hf O O O O O O O Hf Hf Hf Hf O O Hf Hf O O O O Hf O O Hf Hf O Hf O Hf O O O Hf O O O O O O Hf O O O O O O Ti O Ti Dy O O O Dy Ti Ti O O Ti O O O O O O O Ti O", "tags": "01001011111001110110111010011010100000000111001001101010000100000110111021211212122221222112111221122222221111111222111112112112121212122222121111111111111111111111111", "positions_angstrom": [[6.782, 2.084, 7.448], [1.186, 6.516, 10.192], [2.41, 1.189, 8.245], [6.141, 0.869, 5.208], [2.977, 10.192, 14.92], [6.708, 7.78, 6.476], [6.811, 6.566, 10.257], [9.449, 9.626, 11.315], [0.115, 5.35, 9.715], [9.546, 6.286, 13.573], [2.636, 3.616, 12.029], [4.824, 8.987, 5.329], [7.979, 6.825, 6.894], [8.937, 9.445, 16.15], [4.444, 6.227, 9.785], [4.012, 0.396, 13.892], [10.348, 5.186, 8.13], [2.478, 0.506, 9.721], [8.24, 7.146, 9.805], [9.706, 1.882, 7.85], [1.61, 1.502, 10.685], [0.383, 8.846, 11.404], [9.141, 5.858, 10.137], [5.014, 4.557, 7.645], [5.265, 0.976, 11.098], [10.426, 5.354, 6.514], [1.465, 5.712, 6.062], [1.25, 2.909, 11.437], [2.083, 9.472, 9.324], [2.702, 5.34, 8.34], [6.739, 0.824, 15.041], [10.083, 3.88, 5.958], [10.248, 7.468, 14.412], [9.359, 0.531, 8.685], [7.016, 2.098, 5.835], [4.957, 0.007, 5.936], [5.346, 5.989, 5.386], [6.513, 0.741, 8.305], [1.21, 9.049, 7.968], [5.143, 7.518, 5.996], [9.977, 2.309, 6.304], [8.459, 8.506, 10.666], [1.462, 9.78, 14.551], [0.542, 3.93, 10.393], [9.336, 6.486, 6.019], [7.905, 10.429, 8.323], [3.886, 0.378, 10.536], [2.366, 6.455, 7.213], [0.948, 1.643, 5.969], [5.119, 7.675, 11.96], [6.187, 1.197, 9.813], [7.331, 5.355, 7.084], [4.111, 6.63, 18.02], [8.602, 1.874, 5.495], [4.089, 3.6, 9.899], [1.222, 7.476, 7.758], [6.362, 3.542, 5.435], [3.753, 7.246, 6.859], [2.174, 0.802, 6.649], [5.418, 6.433, 11.057], [5.979, 4.816, 6.365], [10.334, 9.829, 8.244], [5.356, 10.391, 7.534], [4.13, 4.898, 8.961], [1.809, 9.721, 6.621], [7.923, 6.306, 13.546], [4.156, 3.767, 11.514], [3.577, 0.885, 5.828], [9.464, 0.465, 10.336], [5.076, 5.029, 11.925], [0.955, 7.322, 11.584], [8.545, 7.534, 8.214], [7.514, 5.32, 21.887], [9.317, 6.467, 20.081], [2.262, 6.44, 22.184], [6.256, 6.287, 15.872], [0.726, 1.534, 18.045], [9.264, 1.188, 22.185], [1.355, 2.975, 15.295], [7.512, 7.847, 21.695], [2.045, 6.431, 15.98], [4.012, 3.856, 23.284], [4.004, 2.599, 21.701], [5.763, 7.812, 23.647], [2.262, 1.191, 22.185], [5.768, 1.546, 20.105], [5.765, 6.438, 22.179], [4.012, 9.105, 23.282], [2.265, 5.006, 23.714], [5.578, 3.92, 19.212], [9.18, 1.505, 15.045], [0.51, 7.846, 21.698], [7.503, 2.482, 19.587], [0.735, 2.9, 19.478], [7.568, 4.968, 14.996], [5.766, 5.004, 23.708], [0.511, 2.597, 21.703], [8.907, 3.725, 16.246], [3.127, 2.711, 16.17], [5.764, 1.189, 22.184], [9.264, 2.561, 23.656], [2.26, 7.813, 23.653], [5.763, 10.253, 23.71], [2.264, 10.255, 23.712], [4.012, 0.074, 21.892], [7.512, 2.596, 21.7], [5.756, 6.92, 20.102], [1.712, 7.754, 14.563], [7.616, 7.431, 19.501], [2.222, 5.724, 17.763], [2.5, 0.337, 18.371], [6.979, 8.278, 17.752], [8.737, 6.347, 16.233], [0.513, 9.102, 23.283], [7.514, 9.101, 23.281], [9.264, 10.251, 23.712], [3.737, 2.034, 18.057], [7.127, 8.797, 14.612], [3.64, 8.68, 15.037], [9.44, 5.121, 17.803], [7.468, 5.679, 18.405], [7.514, 0.072, 21.894], [5.578, 5.242, 17.566], [4.03, 7.811, 19.607], [9.262, 7.81, 23.65], [0.314, 7.882, 19.57], [6.428, 3.688, 16.518], [7.515, 3.855, 23.28], [3.677, 4.428, 16.97], [9.262, 5.004, 23.71], [9.228, 3.718, 19.289], [0.514, 3.853, 23.287], [2.273, 1.371, 20.101], [5.762, 2.564, 23.652], [2.22, 6.909, 19.88], [0.514, 0.07, 21.892], [0.515, 5.319, 21.894], [2.262, 2.563, 23.657], [9.265, 6.438, 22.181], [4.004, 7.849, 21.698], [9.108, 1.274, 20.033], [4.012, 5.322, 21.893], [0.826, 4.212, 17.871], [2.594, 3.934, 19.668], [9.704, 4.745, 14.171], [7.633, 7.836, 16.166], [1.028, 9.437, 18.531], [4.126, 2.869, 19.686], [9.534, 0.092, 18.092], [10.323, 6.324, 12.194], [2.152, 7.35, 12.669], [6.018, 0.282, 12.341], [5.274, 8.996, 13.52], [8.408, 10.23, 14.575], [10.307, 2.97, 14.459], [2.911, 0.573, 16.293], [0.31, 2.621, 12.735], [5.664, 1.853, 13.832], [3.901, 9.578, 18.928], [7.751, 1.545, 17.737], [9.059, 8.902, 19.374], [8.98, 10.046, 12.828], [5.012, 2.419, 11.938], [0.313, 6.67, 18.005], [4.447, 2.769, 14.75], [7.595, 2.287, 16.086], [7.006, 3.159, 14.08]]}, "notes_on_the_results": {"known_limit": "Where our DFT code holds a lanthanide's 4f shell in the core, it uses pslibrary's PAW files with an added f projector. That projector was set by agreement with VASP, so a repeat in VASP isn't wholly independent. "}, "run_times": ["melt and quench of 2 cells with the learned potential PET-MAD, 64 runs (167 atoms): 2,048 to 5,146 s each on 4 vCPUs (AMD EPYC, Intel Xeon).", "r²SCAN relaxation in our DFT code, 127 runs (167 atoms): 100 to 1,174 s each on 16 vCPUs (AMD EPYC, Intel Xeon).", "HSE06 single point in our DFT code, 4 runs (167 atoms): 507 to 1,115 s each on 16 vCPUs (AMD EPYC, Intel Xeon)."]}